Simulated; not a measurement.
{"formula": "Na2CuPt2O6", "space_group": "C2/m", "property": "relaxed structure and formation energy", "method": {"name": "r²SCAN", "program": "our DFT code", "known_error": "On oxides and halides in our tests, it missed measured formation enthalpies by 0.07 eV per atom and volumes by 1% on average. Its competing phases and elements may have used any of our builds. Put on one zero, their energies agreed within 0.13 meV per atom in nine of ten, but about one magnetic run in fifty ended in another state."}, "notes": ["A learned potential took the relaxation's first steps, and DFT finished it. No distortion of lower symmetry was looked for, except any that an order of spins or orbitals brings, so the crystal may be unstable against one.", "The values with spin–orbit coupling rest on a further run, with no atom moved and the spins started along c. All the others leave it out. In our tests on six compounds, our DFT code and VASP differed by 0.01 eV per atom on average in the coupling's effect on the formation energy.", "The hull is built from a list of measured and predicted phases of these elements, in the same method. Most of those were relaxed by a learned potential and then loosely by DFT, which in a few left the potential's cell as it was.", "In our tests the cohesive energies of 22 transition metals missed by 0.4 eV per atom on average, and a compound carries its elements' errors in proportion.", "A label such as O1 counts that element's sites, in the structure's order.", "The formation energy is relative to bcc Na, fcc Cu, fcc Pt and O₂ molecules.", "Our list of phases has no other structure of this formula, so none was compared.", "r²SCAN binds monovalent Cu in oxides too weakly against divalent Cu and the metal, by about 0.1 eV for each Cu atom in our test against measurement. So it makes Cu₂O unstable against CuO and Cu, though the real one is stable.", "Its gap is called direct or indirect in the zone of the magnetic cell, which is twice as large as the crystal's primitive cell and folds its bands.", "r²SCAN can choose the wrong magnetic order, or give one to a crystal that really has none."], "caution": "Some of these results are doubtful; see the notes after them.", "values": {"formation_energy_eV_per_atom": -1.049, "energy_above_hull_meV_per_atom": 0, "cohesive_energy_eV_per_atom": 4.18, "band_gap_eV": 1.04, "gap_is_direct": false, "least_direct_gap_eV": 1.06, "density_g_per_cm3": 7.5, "volume_Å3_per_atom": 11.99, "magnetic_order": "antiferromagnetic", "kind_of_order_is_decided_in_this_method": true, "net_moment_μB_per_formula_unit": 0.0, "formation_energy_with_spin_orbit_eV_per_atom": -1.065, "band_gap_with_spin_orbit_eV": 1.03, "dimensions_of_bonding": 3, "is_polar": false, "nearest_neighbours_Å": {"Cu–O": 1.95, "Pt–O": 2.01, "Na–O": 2.36}, "neighbours": {"Na": "6 O (2 at 2.36, 2 at 2.39 and 2 at 2.42 Å) [NaO₆ octahedron, angles 76 to 105°]", "Cu": "6 O (2 at 1.95 and 4 at 2.18 Å) [CuO₆ octahedron, uneven bonds, angles 78 to 102°]", "Pt": "6 O (2 at 2.01, 2 at 2.03 and 2 at 2.06 Å) [PtO₆ octahedron, angles 81 to 101°]", "O1": "1 Cu at 1.95 Å, 2 Pt at 2.06 Å and 2 Na at 2.42 Å", "O2": "2 Pt at 2.01 and 2.03 Å, 1 Cu at 2.18 Å and 2 Na at 2.36 and 2.39 Å"}, "shortest_distances_of_other_pairs_Å": {"Na–Na": 3.03, "Cu–Pt": 3.05, "Pt–Pt": 3.08, "Na–Cu": 3.17, "Na–Pt": 3.2}, "lowest_mixture_of_other_formulas": [{"formula": "Na2PtO3", "space_group": "Fddd", "share_of_atoms": 0.545, "formation_energy_eV_per_atom": -1.335, "structure_is_from": "the Materials Project"}, {"formula": "PtO2", "space_group": "Pnnm", "share_of_atoms": 0.273, "formation_energy_eV_per_atom": -0.625, "structure_is_from": "the Materials Project"}, {"formula": "CuO", "space_group": "C2/c", "share_of_atoms": 0.182, "formation_energy_eV_per_atom": -0.771, "structure_is_from": "the Materials Project"}], "energy_above_that_mixture_meV_per_atom": -10}, "structure": {"cell": {"a": 5.243, "b": 9.478, "c": 5.566, "beta": 107.41}, "sites": [["Na", "4g", 0, 0.1598, 0], ["Cu", "2c", 0, 0, 0.5], ["Pt", "4h", 0, 0.3349, 0.5], ["O", "4i", 0.2649, 0, 0.3169], ["O", "8j", 0.2313, 0.1793, 0.6969]], "relaxed_in": "r²SCAN", "before_relaxation": {"source": "a calculated one from the Alexandria database", "space_group": "C2/m", "cell": {"a": 5.32, "b": 9.648, "c": 5.647, "beta": 107.34}, "sites": [["Na", "4g", 0, 0.1597, 0], ["Cu", "2c", 0, 0, 0.5], ["Pt", "4h", 0, 0.3349, 0.5], ["O", "4i", 0.2653, 0, 0.32], ["O", "8j", 0.2309, 0.1803, 0.696]]}}, "notes_on_the_results": {"notes": ["The lowest orders that were compared lie within 1 meV per magnetic atom of each other, so in this method the crystal would order only below about 10 K, if at all, unless other pairs of spins couple more strongly.", "Through its 6 O, Na shares edges with 3 Na, 2 Cu and 4 Pt, and corners with 2 Cu and 4 Pt. Through its 6 O, Cu shares edges with 4 Na and 6 Pt, and corners with 4 Na. Through its 6 O, Pt shares edges with 4 Na, 3 Cu and 3 Pt, and corners with 4 Na.", "The relaxed crystal is itself among the listed phases, one from Alexandria.", "Without a U, the gap in r²SCAN of a compound with moments on an open d shell can be several times too narrow."]}, "run_times": {"relaxation_and_ground_state": ["The learned potential PET-MAD, first guess at the structure, which DFT may not use (11 atoms): 10 s on 4 vCPUs (Intel Xeon).", "Our DFT code, r²SCAN single point, 5 runs (11 atoms): from 8 s (80 k-points, spin-polarised) to 31 s (180 k-points, spin-polarised, light settings) on 4 vCPUs, summing to 95 s.", "Our DFT code, r²SCAN single point, 7 runs (spin-polarised): from 7 s (11 atoms, 288 k-points) to 14 s (22 atoms, 144 k-points) on 16 vCPUs (AMD EPYC), summing to 66 s.", "Our DFT code, r²SCAN relaxation (11 atoms, 160 k-points, spin-polarised, 5 steps): 10 s on 16 vCPUs (AMD EPYC).", "Our DFT code, r²SCAN single point with band energies, 4 runs (22 atoms, spin-polarised): from 9 s (30 k-points, bands at 17 k-points) to 31 s (144 k-points, bands at 159 k-points) on 16 vCPUs (AMD EPYC), summing to 71 s.", "Our DFT code, r²SCAN+SOC single point with band energies (22 atoms, 30 k-points, bands at 17 k-points): 22 s on 16 vCPUs (AMD EPYC).", "Together these used 52 vCPU-minutes."]}}